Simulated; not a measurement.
{"formula": "Ag2I2Cl5", "space_group": "C2/m", "property": "plasma frequency and Fermi velocity", "method": {"name": "r²SCAN+rVV10", "program": "The DFT code and BoltzTraP2 26.3.1", "known_error": "In our tests on 28 metals, its plasma frequencies missed the measured ones by 13% in the median and were mostly too high, most of all in the magnets Fe and FeSn, at 1.7 and 2.6 times the measured."}, "notes": ["BoltzTraP2 interpolated the bands from 574 irreducible k-points. The sums over the Fermi surface are at 300 K, without spin–orbit coupling. The plasma frequency is Drude's, unscreened. All electrons are taken to have one mean free path λ, which isn't calculated. Correlations that make electrons heavier are left out."], "caution": "Some of these results are doubtful; see the notes after them.", "structure": {"cell": {"a": 14.93, "b": 5.074, "c": 10.058, "beta": 131.28}, "sites": [["Ag", "4i", 0.1331, 0, 0.3925], ["I", "4i", 0.1145, 0, 0.8698], ["Cl", "2a", 0, 0, 0], ["Cl", "4i", 0.1989, 0, 0.7311], ["Cl", "4i", 0.3576, 0, 0.5935]], "relaxed_in": "r²SCAN+rVV10", "starting_structure": "a calculated one from the Alexandria database"}, "values": {"plasma_frequency_eV": 1.68, "rms_fermi_velocity_1e5_m_per_s": 3.02, "resistivity_times_mean_free_path_1e-16_ohm_m2": 53.7, "lowest_plasma_frequency_eV": 0.17, "highest_plasma_frequency_eV": 2.84, "resistivity_times_mean_free_path_along_best_axis_1e-16_ohm_m2": 18.8, "resistivity_times_mean_free_path_along_worst_axis_1e-16_ohm_m2": null}, "ground_state": {"method": "r²SCAN+rVV10", "program": "dft", "energy_above_hull_meV_per_atom": 92, "magnetic_order": "none"}, "notes_on_the_results": {"notes": ["The plasma frequency is 2.84 eV along b, 0.59 normal to the bc plane and 0.17 along c, with a root mean square of 1.68. On their own k-mesh, these sums have 0.38 states per eV and atom at the Fermi level.", "The resistivity times λ is 18.8 × 10⁻¹⁶ Ω m² along b, 404 normal to the bc plane and 4300 along c, with a harmonic mean of 53.7. A product of over 999 isn't given as a value, since it is only rough, and the k-mesh's noise can make it far too low.", "A plasma frequency under 0.2 eV may be mostly the k-mesh's noise.", "Its free electrons move almost only along one direction. Such a metal often opens a gap by a Peierls distortion, which needs a larger cell or less symmetry than the relaxation allows.", "The remaining notes are on the crystal's structure and ground state.", "By the formula's charges, there are holes on its Ag or its anions, which r²SCAN+rVV10 may spread too far. So the real crystal may have moments or a gap, as most other salts with such holes do in our calculations."]}, "run_times": {"this_property": ["r²SCAN+rVV10 single point with band energies, 5 runs (9 atoms, 160 k-points): from 14 s (bands at 320 k-points) to 26 s (bands at 574 k-points) on 16 vCPUs (Intel Xeon), summing to 1.7 min.", "BoltzTraP2, band interpolation and Boltzmann transport, 3 runs (9 atoms, 2 bands): from 2 s (205 irreducible k-points) to 4 s (574 irreducible k-points) on 4 vCPUs (AMD EPYC), summing to 9 s.", "Together these used 28 vCPU-minutes."]}}